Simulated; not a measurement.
{"formula": "Na3Sn2ClF6", "space_group": "R-3c", "property": "relaxed structure and ground state", "method": {"name": "RPBE", "program": "dft", "in_general": "The crystal is relaxed with density functional theory in a plane-wave PAW code, using RPBE, a GGA functional, with spin. DFT starts from a learned potential's guess (PET-MAD or PET-OMat) where that lies near the starting structure, and from the starting structure too where the guess goes far. A few collinear magnetic orders are tried wherever a moment survives, and the relaxation keeps the starting symmetry unless such an order lowers it. All this is at 0 K, for perfectly ordered crystals, without zero-point energy, spin–orbit coupling, a Hubbard U or long-range dispersion forces."}, "structure": {"cell": {"a": 6.037, "c": 46.947}, "sites": [["Na", "6b", 0, 0, 0], ["Na", "12c", 0, 0, 0.1868], ["Sn", "12c", 0, 0, 0.1123], ["Cl", "6a", 0, 0, 0.25], ["F", "36f", 0.0454, 0.4151, 0.3078]], "relaxed_in": "RPBE", "starting_structure": "a calculated one from the Materials Cloud three-dimensional crystals database, as copied in the data set Massive Atomic Diversity", "before_relaxation": {"space_group": "R-3c", "cell": {"a": 5.726, "c": 43.025}, "sites": [["Na", "6b", 0, 0, 0], ["Na", "12c", 0, 0, 0.1845], ["Sn", "12c", 0, 0, 0.1072], ["Cl", "6a", 0, 0, 0.25], ["F", "36f", 0.0418, 0.4178, 0.3062]]}}, "values": {"volume_Å3_per_atom": 20.58, "density_g_per_cm3": 3.07, "formation_energy_eV_per_atom": -2.319, "band_gap_eV": 3.7, "least_direct_gap_eV": 3.76, "magnetic_order": "none"}, "notes_on_the_results": {"notes": ["Relaxed Na₃Sn₂ClF₆: space group R-3c, 24 atoms in the primitive cell, 20.58 Å³ per atom, 3.07 g/cm³", "Neighbours: Na1 has 6 F at 2.40 Å [NaF₆ octahedron, angles 83 to 97°]. Na2 has 6 F (3 at 2.39 and 3 at 2.70 Å) and 1 Cl at 2.97 Å. Sn has 3 F at 2.13 Å [SnF₃ trigonal pyramid]. Cl has 2 Na at 2.97 Å (180° apart). F has 1 Sn at 2.13 Å and 3 Na (1 at 2.39, 1 at 2.40 and 1 at 2.70 Å). The shortest Na–Sn distance is 3.50 Å and Na–Na 3.61 Å.", "Formation energy: −2.319 eV per atom, from bcc Na (space group Im-3m), grey Sn (space group Fd-3m), Cl₂ molecules and F₂ molecules.", "Magnetism: no moments survive from a start with parallel spins.", "Band gap (RPBE): 3.70 eV, indirect, from the zone-boundary point k = (0, 0.5, 1) to a point near k = (0.33, 0.33, 0). The least direct gap is 3.76 eV, at the zone-boundary point k = (0, 0.5, 1). Here k is in the reciprocal axes of the conventional cell."]}, "run_times": {"this_calculation": ["The learned potential PET-MAD, first guess at the structure, which DFT may not use (24 atoms): 10 s on 4 vCPUs (Intel Xeon).", "RPBE single point, 2 runs (24 atoms): 10 s (100 k-points) and 13 s (32 k-points, spin-polarised) on 4 vCPUs (AMD EPYC).", "RPBE relaxation, 2 runs (24 atoms): 7 s (25 k-points, 2 steps) and 19 s (32 k-points, 8 steps) on 4 vCPUs (AMD EPYC).", "RPBE single point with band energies, 2 runs (24 atoms, 25 k-points): 6 s (bands at 35 k-points) and 14 s (bands at 47 k-points) on 16 vCPUs.", "Together these used 9.3 vCPU-minutes."]}}